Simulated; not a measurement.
{"material": "amorphous HfAl₂O₅", "defect": "interstitial H", "method": "These results are calculated by density functional theory, in the hybrid HSE06 unless a key names another functional. The film is modelled by 6 periodic cells, with no surface, which were chosen from 8 for a low energy and a wide gap. First the learned potential PET-MAD-S 1.6 quenched them from the melt at about 70 K/ps, with springs to keep hot anions from pairing. r²SCAN then aged each by keeping whichever of over 100 local disturbances lowered it, and r²SCAN+rVV10 relaxed it to zero stress. Plain r²SCAN then relaxed its atoms once more. Each site is a random hollow of a cell. The film only relaxes about the defect, and isn't melted or annealed with it, so an impurity that was there during growth may be bonded otherwise. The search can move the defect by a bond or more, and to another place at each charge. Our plane-wave PAW DFT code relaxed each charge at fixed volume and spin, first in r²SCAN (500 eV) from distorted starts and from the neighbouring charges' structures, and then in HSE06 (450 eV) from the best of those, at the k-point (¼, ¼, ¼), with Γ too for the band edges. Spin–orbit coupling and zero-point motion are left out. Charged cells have Kumagai and Oba's correction, and vertical levels that of Gake et al., both in our own code, with the film's dielectric constants from perturbation theory in r²SCAN, at Γ in one to three of its cells.", "known_error": "In our tests, mostly on vacancies, H and main-group guests in oxides and nitrides, a site's thermodynamic level in HSE06 moved by 0.05 eV in VASP at the same structures (root mean square), by 0.2 in a cell four times as large, and by 0.2 with 60% more starts, which moved a mean of six sites by 0.1. Most hardly moved, and a few by 1 eV or more. Those starts moved HSE06's vertical levels by 0.4 eV, and formation energies in both HSE06 and r²SCAN by 0.2, apart from two sites in Si₃N₄. Where we compared them, HSE06's gaps of such cells lay from about 1.5 eV under measured ones (SiO₂ and AlN) to about 1 over (Nb₂O₅), so whether a level near an edge is in a real film's gap isn't settled.", "check_against_measurements": "In HSE06, eleven vertical levels in amorphous oxides were 0.9 eV from measured absorption, photoemission and detrapping energies (root mean square), which misses our bar of 0.6, though an absorption also has the attraction that these leave out. The error in a change was 1.2 eV, against 2.1 for predicting none. HSE06's thermodynamic levels in two silicate glasses failed against redox potentials in melts: under 80% of pairs were in order, and changes were worse than predicting none. A melt compensates each charge and these cells don't, and the errors follow the defect's charge, by about 1 eV for each unit.", "definitions": "A level is the Fermi level at which two relaxed charges are equal in energy, whatever barrier lies between them. A vertical level keeps the atoms of its first charge, and has no attraction between electron and hole. Each method's edges are its own highest filled and lowest empty levels of the same cell with nothing added. They can be tail states, and they and the film's own traps can lie on the miscoordinated atoms that a fast quench leaves. U is the level at which a charge gains an electron less that at which it loses one. It is given only at sites where every carrier is on or beside the defect, so its mean needn't be the difference of the mean levels. A carrier counts as spread if under about half of it lies in a sphere of 15 atoms' volume. So small a cell can't hold a shallow, hydrogen-like state. A state with no unpaired electron is spin-restricted. Each method has its own state of each charge, which is the lowest that it found, except that one with a spread carrier has to be 0.7 eV lower to count, and one with a carrier trapped elsewhere 0.5 eV. Charges that weren't tried can be lower, as the film itself can trap further carriers. A bond is any contact within 0.45 Å of the covalent radii's sum that no third atom bridges at over 80°. Formation energies have the Fermi level at the method's own valence edge, and exchange atoms with H₂ molecules. They leave out what the glass itself gained, where undoing the defect shows a gain. An atom's spin or share is that in its Voronoi cell.", "charges_tried": ["+1", "0", "−1"], "site": "3 of 12", "place_angstrom": [9.55, 9.71, 10.13], "the_host_cells_atoms_by_number_of_bonds_in_r2scan": {"Al": {"4": 9, "5": 15, "6": 4}, "Hf": {"6": 4, "7": 8, "8": 2}, "O": {"2": 1, "3": 47, "4": 22}}, "structure_before_relaxing_made_from_the_r2scan_host": {"lattice_angstrom": [[10.481, 0.263, -0.038], [0.264, 10.59, -0.136], [-0.039, -0.135, 10.837]], "positions_angstrom": {"Al1": [2.54, 3.18, 4.39], "Al2": [7.61, 3.88, 3.61], "Al3": [4.09, 4.8, 6.17], "Al4": [2.14, 8.14, 10.09], "Al5": [4.67, 5.15, 3.28], "Al6": [9.76, 1.92, 10.57], "Al7": [1.59, 0.49, 8.94], "Al8": [3.72, 10.26, 3.5], "Al9": [9.7, 6.68, 6.04], "Al10": [6.31, 9.16, 2.06], "Al11": [3.95, 3.42, 10.56], "Al12": [9.69, 4.06, 1.84], "Al13": [10.24, 7.91, 8.89], "Al14": [7.59, 6.3, 1.47], "Al15": [4.96, 1.39, 8.42], "Al16": [0.6, 8.87, 3.81], "Al17": [2.54, 2.82, 7.79], "Al18": [7.03, 5.8, 5.54], "Al19": [2.71, 5.88, 8.88], "Al20": [3.35, 7.82, 2.44], "Al21": [9.65, 8.5, 0.91], "Al22": [8.26, 8.24, 3.76], "Al23": [1.1, 8.61, 6.72], "Al24": [0.82, 0.79, 4.53], "Al25": [1.73, 5.48, 1.15], "Al26": [1.81, 6.0, 4.28], "Al27": [3.59, 10.35, 6.35], "Al28": [10.05, 3.88, 5.13], "Hf29": [7.59, 8.49, 7.12], "Hf30": [4.67, 6.72, 10.85], "Hf31": [1.92, 1.95, 1.38], "Hf32": [9.55, 1.03, 7.12], "Hf33": [7.17, 3.52, 10.49], "Hf34": [4.58, 7.74, 7.24], "Hf35": [7.5, 0.05, 9.79], "Hf36": [8.48, 0.85, 2.29], "Hf37": [7.74, 6.49, 9.3], "Hf38": [5.11, 1.92, 2.23], "Hf39": [4.42, 10.18, 0.06], "Hf40": [10.28, 4.29, 8.42], "Hf41": [7.05, 3.12, 7.06], "Hf42": [6.4, 0.3, 5.38], "O43": [5.92, 7.19, 5.9], "O44": [7.96, 4.56, 1.71], "O45": [9.86, 8.2, 7.03], "O46": [2.31, 8.97, 3.36], "O47": [3.54, 5.99, 7.27], "O48": [9.78, 6.16, 9.02], "O49": [5.51, 3.45, 0.78], "O50": [1.46, 7.47, 8.39], "O51": [1.8, 4.37, 8.51], "O52": [10.19, 2.38, 1.48], "O53": [0.83, 7.2, 5.14], "O54": [5.82, 8.59, 0.39], "O55": [3.98, 3.45, 3.28], "O56": [5.61, 10.54, 9.31], "O57": [8.08, 6.46, 7.06], "O58": [5.83, 0.27, 1.38], "O59": [9.23, 0.88, 9.25], "O60": [10.29, 5.06, 6.48], "O61": [0.83, 10.07, 7.77], "O62": [8.57, 6.69, 4.64], "O63": [2.51, 3.87, 0.84], "O64": [0.13, 5.12, 1.5], "O65": [9.0, 2.91, 7.6], "O66": [8.76, 10.03, 0.68], "O67": [7.3, 4.57, 8.74], "O68": [1.02, 1.2, 10.51], "O69": [7.99, 1.82, 0.42], "O70": [9.35, 3.62, 10.21], "O71": [10.23, 0.31, 3.19], "O72": [5.78, 4.56, 6.37], "O73": [2.15, 6.3, 10.61], "O74": [7.14, 7.6, 2.54], "O75": [0.38, 8.28, 10.57], "O76": [5.58, 1.7, 6.75], "O77": [7.02, 2.29, 3.01], "O78": [7.91, 10.47, 7.52], "O79": [7.94, 1.5, 5.73], "O80": [4.77, 8.89, 3.0], "O81": [2.9, 8.75, 6.54], "O82": [3.98, 2.82, 8.86], "O83": [4.47, 6.33, 1.99], "O84": [0.94, 2.09, 8.15], "O85": [2.09, 6.49, 2.61], "O86": [7.81, 9.14, 5.25], "O87": [3.59, 5.64, 4.64], "O88": [0.47, 9.8, 5.34], "O89": [3.74, 1.65, 11.16], "O90": [6.23, 7.64, 8.49], "O91": [0.09, 1.95, 5.62], "O92": [8.02, 4.15, 5.43], "O93": [2.73, 9.84, 9.73], "O94": [4.16, 5.06, 9.86], "O95": [9.83, 8.37, 2.75], "O96": [8.5, 8.55, 9.11], "O97": [3.12, 0.86, 7.83], "O98": [5.28, 9.72, 6.41], "O99": [4.96, 0.77, 4.01], "O100": [6.61, 2.11, 9.07], "O101": [3.21, 0.46, 2.07], "O102": [6.57, 5.88, 0.04], "O103": [3.09, 3.32, 6.12], "O104": [1.64, 2.03, 3.42], "O105": [3.3, 8.44, 0.77], "O106": [1.22, 4.37, 4.44], "O107": [2.6, 0.41, 5.05], "O108": [7.59, 10.04, 3.11], "O109": [8.67, 7.14, 0.4], "O110": [3.78, 7.56, 9.22], "O111": [6.33, 5.11, 3.8], "O112": [9.38, 3.67, 3.52], "H113": [9.55, 9.71, 10.13]}}, "gap_in_hse06_ev": 5.73, "gap_in_r2scan_ev": 4.53, "levels": [{"charges": "+1/0", "above_valence_edge_in_hse06_ev": 4.8, "below_conduction_edge_in_hse06_ev": 0.93, "above_valence_edge_in_r2scan_ev": 4.36, "notes_on_hse06": ["Here a carrier lies mainly on the film's atoms beyond the defect's first neighbours at charge 0, in a trap that the film has anyway or that the defect made."]}, {"charges": "0/−1", "above_valence_edge_in_hse06_ev": 2.83, "below_conduction_edge_in_hse06_ev": 2.9, "above_valence_edge_in_r2scan_ev": 1.47, "notes_on_hse06": ["Here a carrier lies mainly on the film's atoms beyond the defect's first neighbours at charge 0, in a trap that the film has anyway or that the defect made."]}, {"charges": "+1/−1", "above_valence_edge_in_hse06_ev": 3.82, "below_conduction_edge_in_hse06_ev": 1.91, "above_valence_edge_in_r2scan_ev": 2.91}], "vertical_levels": [{"from_charge": "−1", "to_charge": "0", "above_valence_edge_in_hse06_ev": 0.24, "below_conduction_edge_in_hse06_ev": 5.49}], "states_in_hse06": [{"charge": "+1", "unpaired_electrons": 0, "carriers": "on or beside the defect", "lowest_of_the_charges_tried_at_fermi_levels": "below 3.82 eV", "formation_energy_in_hse06_ev": -3.07, "formation_energy_in_r2scan_ev": -2.12, "correction_included_in_hse06_ev": 0.14, "bonds_of_the_added_H": "O at 1.00 Å", "unpaired_electrons_tried_in_either_method": [0], "starts": {"HSE06": 2, "r²SCAN": 24}, "largest_force_ev_per_angstrom": 0.022, "relaxed_positions_of_atoms_that_moved_over_0.15_angstrom": {"Al1": [2.54, 3.0, 4.42], "Al16": [0.73, 8.44, 3.9], "Al24": [0.79, 0.64, 4.56], "Al26": [1.85, 5.82, 4.26], "Hf36": [8.09, 0.76, 2.22], "O52": [10.34, 2.57, 1.43], "O53": [0.85, 7.03, 5.07], "O71": [9.93, 0.77, 3.16], "O88": [0.48, 9.65, 5.17], "O104": [1.64, 1.86, 3.4], "O106": [1.24, 4.21, 4.4], "O108": [7.47, 9.94, 3.14], "H113": [10.45, 12.03, 13.35]}}, {"charge": "0", "unpaired_electrons": 1, "carriers": "some trapped elsewhere in the film", "formation_energy_in_hse06_ev": 1.73, "formation_energy_in_r2scan_ev": 2.24, "bonds_of_the_added_H": "O at 1.00 Å", "atoms_with_most_spin": [{"atom": "Hf38", "spin": 0.4, "from_the_added_atom_angstrom": 5.2, "bonds": "O at 2.09, O at 2.15, O at 2.17, O at 2.20, O at 2.24, O at 2.29, O at 2.31 Å"}, {"atom": "Hf31", "spin": 0.26, "from_the_added_atom_angstrom": 2.7, "bonds": "O at 2.05, O at 2.08, O at 2.10, O at 2.13, O at 2.15, O at 2.17 Å"}], "other_minima": [{"uncorrected_energy_over_this_in_hse06_ev": 0.68, "unpaired_electrons": 1, "carriers": "on or beside the defect"}], "unpaired_electrons_tried_in_either_method": [1], "starts": {"HSE06": 2, "r²SCAN": 25}, "largest_force_ev_per_angstrom": 0.021, "relaxed_positions_of_atoms_that_moved_over_0.15_angstrom": {"Al1": [2.59, 3.03, 4.39], "Al16": [0.71, 8.45, 3.9], "Al26": [1.87, 5.84, 4.26], "Hf36": [8.01, 0.81, 2.23], "Hf38": [4.91, 1.93, 2.17], "O52": [10.36, 2.58, 1.44], "O53": [0.85, 7.04, 5.06], "O55": [4.04, 3.52, 3.43], "O71": [9.9, 0.8, 3.16], "O88": [0.46, 9.66, 5.17], "O89": [3.73, 1.59, 11.0], "O104": [1.69, 1.85, 3.43], "O106": [1.28, 4.23, 4.39], "O108": [7.43, 9.96, 3.16], "H113": [10.42, 12.04, 13.32]}}, {"charge": "−1", "unpaired_electrons": 0, "lowest_of_the_charges_tried_at_fermi_levels": "above 3.82 eV", "formation_energy_in_hse06_ev": 4.56, "formation_energy_in_r2scan_ev": 3.7, "correction_included_in_hse06_ev": 0.12, "bonds_of_the_added_H": "Al at 1.78, Hf at 1.92 Å", "other_minima": [{"uncorrected_energy_over_this_in_hse06_ev": 0.21, "unpaired_electrons": 0}, {"uncorrected_energy_over_this_in_hse06_ev": 2.7, "unpaired_electrons": 0, "carriers": "some trapped elsewhere in the film"}], "unpaired_electrons_tried_in_either_method": [0], "starts": {"HSE06": 3, "r²SCAN": 18}, "largest_force_ev_per_angstrom": 0.023, "relaxed_positions_of_atoms_that_moved_over_0.15_angstrom": {"Al6": [9.79, 1.77, 10.68], "Al16": [0.6, 9.01, 3.68], "Hf36": [8.57, 0.77, 2.16], "O52": [10.26, 2.54, 1.52], "O53": [0.87, 7.11, 5.28], "O66": [8.31, 9.77, 0.7], "O112": [9.41, 3.88, 3.51], "H113": [10.12, 10.87, 11.52]}}]}